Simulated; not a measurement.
{"formula": "Ra3Ta2VO9", "space_group": "P-3m1", "property": "refractive index and optical absorption", "method": {"name": "r²SCAN+U by independent particles, moved to HSE06's gap, without excitons, local fields, phonons or spin–orbit coupling", "program": "dft", "known_error": "We have no test on magnets, and in our tests on 54 other crystals with direct gaps over 1.2 eV, it missed the refractive index measured below the gap by 3% on average."}, "notes": ["In a magnet one shift for all transitions is crude, and those within an ion's own shell, which colour many such crystals, are missing.", "HSE06 can hold up moments and open a false gap in a compound that is really a metal, as many with one d electron or a mixed valence are.", "The onsets share the error of HSE06's gap. In our tests on seven magnetic oxides of Ti or V, HSE06's gap was 0.9 to 2.2 eV wider than the measured one.", "The remaining notes are on the crystal's structure and ground state.", "Nearly all the compounds of Ra from which the hull is built are copies of like elements' compounds, so a missing competing phase is likelier than usual.", "In our tests on oxides, the gap in r²SCAN with a U missed measured ones by 0.5 eV on average, and was about as often too wide as too narrow.", "r²SCAN+U can choose the wrong magnetic order, or give one to a crystal that really has none."], "caution": "Some of these results are doubtful; see the notes after them.", "values": {"refractive_index_at_long_wavelengths": 2.24, "electronic_permittivity": 5.0, "refractive_index_at_589_nm": 2.4, "refractive_index_at_589_nm_by_polarisation": {"across c": 2.39, "along c": 2.42}, "birefringence_at_long_wavelengths": 0.017, "birefringence_at_589_nm": 0.056, "abbe_number": null, "onset_of_direct_absorption_at_1_per_μm_eV": 2.67, "onset_above_band_gap_eV": 0.34, "onset_of_direct_absorption_at_10_per_μm_eV": 2.8, "direct_absorption_at_589_nm_per_μm": 0, "efficiency_of_an_ideal_solar_cell_0.5_μm_thick_by_direct_absorption_percent": 8.5}, "structure": {"cell": {"a": 5.862, "c": 7.207}, "sites": [["Ra", "1a", 0, 0, 0], ["Ra", "2d", "1/3", "2/3", 0.3369], ["Ta", "2d", "1/3", "2/3", 0.8256], ["V", "1b", 0, 0, 0.5], ["O", "3e", 0.5, 0, 0], ["O", "6i", 0.1737, 0.8263, 0.6778]], "relaxed_in": "r²SCAN+U (U = 1 eV on V)", "starting_structure": "a guess, made by putting other elements into another crystal's structure, with its cell estimated from like compounds, by learned potentials and a fit to DFT's volumes"}, "ground_state": {"method": "r²SCAN+U", "program": "dft", "energy_above_hull_meV_per_atom": 0, "magnetic_order": "antiferromagnetic"}, "notes_on_the_results": {"notes": ["Every transition is moved up by 0.71 eV, which makes the least direct gap 2.52 eV, as in HSE06. The band gap in HSE06 is 2.32 eV, and without phonons nothing is absorbed between the two.", "The transition across r²SCAN+U's least direct gap is forbidden or nearly so: its Kane energy 2|p|²/m is under 0.01 eV. No transition at that point up to 3.0 eV higher has a mean Kane energy of 1 eV.", "Some polarisation reaches 1 per μm at 2.64 eV, and at 2.75 eV all of them do, a spread of 0.11 eV. By axis, it is first reached at 2.68 eV across c and 2.65 eV along c.", "Up to 10 eV, the mean ε₂, smoothed by 0.1 eV, has peaks of 5.5 at 2.9 eV and 5.8 at 7.0 eV.", "The mean index rises by 0.2882 from 656 to 486 nm, for an Abbe number of 4.9, which doesn't count, since the crystal absorbs at or near those wavelengths.", "Sunlight (AM1.5G) offers 8.6 mA/cm² above the band gap of 2.32 eV, of which a film 500 nm thick on a mirror, with no reflection at its front, absorbs 4.6 by direct transitions. With only the radiative loss of a perfect absorber with that gap, a film's efficiency would be 8.5%.", "The order of its spins splits polarisations that the given structure makes alike, so the spread of the onsets is unsure, and the birefringence may owe something to that order.", "The remaining notes are on the crystal's structure and ground state.", "The lowest calculated mixture of competing phases rests on the fitted energy of V, with which that metal's compounds are usually off by 0.1 eV for each of its atoms, and seldom by over 0.3. Alloys and other metal-rich compounds of V are left out in r²SCAN+U, and one of them might lower the mixture.", "A non-collinear magnetic order, of which none was calculated, is likely to be lower."]}, "run_times": {"this_property": ["HSE06 single point with band energies (30 atoms, 12 k-points, bands at 3 k-points, spin-polarised): 61 s on 32 vCPUs (Intel Xeon).", "r²SCAN+U single point with independent-particle optics, 2 runs (30 atoms, 120 k-points, spin-polarised): 88 s (1 k-point for the optics, 103 empty bands) and 79 min (151 empty bands, k·p interpolation between the k-points) on 16 vCPUs (Intel Xeon).", "Together these used 22 vCPU-hours."]}}